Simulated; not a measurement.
{"formula": "NbMo5", "space_group": "Cmmm", "property": "electric field gradients and quadrupole couplings", "method": {"name": "r²SCAN", "program": "dft", "known_error": "In our tests on 74 crystals, 83 quadrupole couplings of various elements lay typically 10% from the measured ones, and within 25% four times in five, though small ones can be far off."}, "notes": ["The gradients are for atoms at rest. Vzz is the tensor's principal value of largest size. A coupling is the size of eQVzz/h, for the isotope's tabulated quadrupole moment Q (Stone, IAEA, INDC(NDS)-0833, 2021). A site's number counts its element's sites in the structure's order."], "caution": "Some of these results are doubtful; see the notes after them.", "structure": {"cell": {"a": 4.487, "b": 9.526, "c": 4.487}, "sites": [["Nb", "2a", 0, 0, 0], ["Mo", "2c", 0.5, 0, 0.5], ["Mo", "4i", 0, 0.3313, 0], ["Mo", "4j", 0, 0.1682, 0.5]], "relaxed_in": "r²SCAN", "starting_structure": "a calculated one from the Alexandria database"}, "values": {"sites": {"Nb": {"Vzz_1e21_V_per_m2": -0.58, "asymmetry": 0.3, "Vzz_axis": "along b", "isotope": "93Nb", "quadrupole_coupling_size_MHz": 4.49, "highest_NQR_line_MHz": 0.743}, "Mo1": {"Vzz_1e21_V_per_m2": 1.67, "asymmetry": 0.11, "isotope": "95Mo", "quadrupole_coupling_size_MHz": 0.887, "highest_NQR_line_MHz": 0.265}, "Mo2": {"Vzz_1e21_V_per_m2": 1.06, "asymmetry": 0.42, "isotope": "95Mo", "quadrupole_coupling_size_MHz": 0.561, "highest_NQR_line_MHz": 0.163}, "Mo3": {"Vzz_1e21_V_per_m2": 1.07, "asymmetry": 0.85, "isotope": "95Mo", "quadrupole_coupling_size_MHz": 0.571, "highest_NQR_line_MHz": 0.155}}}, "ground_state": {"method": "r²SCAN", "program": "dft", "energy_above_hull_meV_per_atom": 0, "magnetic_order": "none"}, "notes_on_the_results": {"notes": ["At Nb, a coarser mesh of k-points changes the gradient by 15%.", "By Löwdin's projections, Nb's d orbitals hold 4.28 electrons, and dxy + dx²−y² − (dxz + dyz)/2 − dz² is 0.00, with z along the axis of Vzz. These counts move charge from anions to cations, so they compare only between sites with like neighbours, and to about 0.03 electron. A positive imbalance makes Vzz more positive, but uneven p orbitals, which aren't counted, often outweigh it.", "At Mo1, Mo2 and Mo3, a coarser mesh of k-points may change the gradient by up to a quarter, or by 0.04 × 10²¹ V/m² where it is small.", "Where the asymmetry is near 1, Vzz's sign and axis say little."]}, "run_times": {"this_property": ["r²SCAN single point with electric field gradients (6 atoms, 3,888 k-points): 16 s on 16 vCPUs (AMD EPYC).", "r²SCAN single point with electric field gradients (6 atoms, 1,890 k-points): 26 s on 4 vCPUs (AMD EPYC).", "r²SCAN single point (6 atoms, 972 k-points): 22 s on 4 vCPUs (AMD EPYC).", "Together these used 7.5 vCPU-minutes."]}}